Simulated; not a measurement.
{"formula": "Ba2SnBi2", "space_group": "Cmc2_1", "property": "relaxed structure and formation energy", "method": {"name": "r²SCAN+rVV10", "program": "dft"}, "notes": ["A learned potential took the relaxation's first steps, and DFT finished it. No distortion of lower symmetry was looked for, except any that an order of spins or orbitals brings, so the crystal may be unstable against one.", "The hull is built from a list of measured and predicted phases of these elements, in the same method. Most of those were relaxed by a learned potential and then loosely by DFT, which in a few left the potential's cell as it was.", "Without spin–orbit coupling, which lowers free atoms of Tl, Pb, Bi and Po, the cohesive energy is too high.", "A label such as Ba1 counts that element's sites, in the structure's order.", "The formation energy is relative to bcc Ba, grey Sn and rhombohedral Bi.", "Without spin–orbit coupling, the gap in r²SCAN+rVV10 of a compound of Pb, Bi or Po can be far wider than the real one, as it is in PbTe and Bi₂Te₃.", "With spin–orbit coupling a gap in r²SCAN+rVV10 is usually too narrow, so it needn't be nearer the real one than the gap without."], "caution": "Some of these results are doubtful; see the notes after them.", "values": {"formation_energy_eV_per_atom": -0.879, "energy_above_hull_meV_per_atom": 36, "cohesive_energy_eV_per_atom": 3.48, "band_gap_eV": 0.12, "gap_is_direct": false, "least_direct_gap_eV": 0.49, "density_g_per_cm3": 6.8, "volume_Å3_per_atom": 39.64, "magnetic_order": "none", "formation_energy_with_spin_orbit_eV_per_atom": -0.874, "band_gap_with_spin_orbit_eV": 0.0, "states_at_fermi_level_with_spin_orbit_per_eV_per_atom": null, "dimensions_of_bonding": 3, "is_polar": true, "nearest_neighbours_Å": {"Sn–Bi": 2.93, "Ba–Bi": 3.51}, "neighbours": {"Ba1": "5 Bi (2 at 3.55, 2 at 3.70 and 1 at 3.71 Å), 4 Sn (2 at 3.60 and 2 at 4.26 Å) and 2 Ba at 4.04 Å", "Ba2": "6 Bi at 3.51 to 3.89 Å", "Sn": "3 Bi (1 at 2.93 and 2 at 3.04 Å) and 6 Ba (2 at 3.60, 2 at 4.19 and 2 at 4.26 Å) [1 more Ba at 4.54 Å]", "Bi1": "2 Sn at 3.04 Å (102° apart) and 5 Ba at 3.57 to 3.89 Å", "Bi2": "1 Sn at 2.93 Å and 6 Ba (2 at 3.51, 2 at 3.55 and 2 at 3.70 Å)"}, "lowest_mixture_of_other_formulas": [{"formula": "Ba2Bi3", "space_group": "Immm", "share_of_atoms": 0.538, "formation_energy_eV_per_atom": -0.952, "structure_is_from": "the Materials Project"}, {"formula": "BaSn2", "space_group": "P-3m1", "share_of_atoms": 0.3, "formation_energy_eV_per_atom": -0.726, "structure_is_from": "the Materials Project"}, {"formula": "Ba11Bi10", "space_group": "Immm", "share_of_atoms": 0.162, "formation_energy_eV_per_atom": -1.142, "structure_is_by_analogy": true}], "energy_above_that_mixture_meV_per_atom": 36}, "structure": {"cell": {"a": 4.702, "b": 22.546, "c": 7.479}, "sites": [["Ba", "4a", 0, 0.0337, 0], ["Ba", "4a", 0, 0.1952, 0.3296], ["Sn", "4a", 0, 0.3927, 0.2105], ["Bi", "4a", 0, 0.1858, 0.8106], ["Bi", "4a", 0, 0.4205, 0.8276]], "relaxed_in": "r²SCAN+rVV10", "before_relaxation": {"source": "a calculated one from the Alexandria database", "space_group": "Cmc2_1", "cell": {"a": 4.804, "b": 22.65, "c": 7.629}, "sites": [["Ba", "4a", 0, 0.0348, 0], ["Ba", "4a", 0, 0.1947, 0.3329], ["Sn", "4a", 0, 0.3931, 0.2098], ["Bi", "4a", 0, 0.1857, 0.8099], ["Bi", "4a", 0, 0.422, 0.8279]]}}, "notes_on_the_results": {"notes": ["The values with spin–orbit coupling rest on a further run, with no atom moved. All the others leave it out. Its states at the Fermi level have no value with spin–orbit coupling, since the mesh of k-points doesn't resolve so few.", "With a gap as narrow as this crystal's, r²SCAN+rVV10 can put the wrong valley lowest, as it does in Ge.", "Another structure of this formula, one from Alexandria in space group Immm, lies 7 meV per atom above the crystal.", "No moments survive from a start with parallel spins.", "The band gap is indirect, from a point near k = (0.09, 1, 0) to a point near k = (0, 0, 0.44). The least direct gap lies at a point near k = (0, 1, 0.31). Here k is in the reciprocal axes of the conventional cell.", "With spin–orbit coupling it has no gap, as the valence and conduction bands overlap by at least 0.06 eV."], "on_the_method": {"known_error": "On compounds with a large volume per atom in our tests, it missed measured formation enthalpies by 0.06 eV per atom and volumes by 1.7% on average. Its competing phases and elements may have used any of our builds. Put on one zero, their energies agreed within 0.13 meV per atom in nine of ten, but about one magnetic run in fifty ended in another state."}}, "run_times": {"relaxation_and_ground_state": ["The learned potential PET-MAD, first guess at the structure, which DFT may not use (10 atoms): 10 s on 4 vCPUs (Intel Xeon).", "r²SCAN+rVV10 single point, 4 runs (10 atoms): from 12 s (36 k-points, light settings) to 27 s (36 k-points, spin-polarised, light settings) on 4 vCPUs (Intel Xeon), summing to 87 s.", "r²SCAN+rVV10 relaxation, 2 runs (10 atoms): 24 s (48 k-points, 8 steps) and 25 s (135 k-points, 4 steps) on 16 vCPUs (Intel Xeon).", "r²SCAN+rVV10 single point with band energies (10 atoms, 60 k-points, bands at 64 k-points): 10 s on 16 vCPUs (AMD EPYC).", "r²SCAN+rVV10 single point with band energies, 3 runs (10 atoms, 60 k-points): from 35 s (bands at 10 k-points) to 47 s (bands at 25 k-points) on 4 vCPUs (Intel Xeon), summing to 2.1 min.", "r²SCAN+rVV10+SOC single point with band energies (10 atoms, 36 k-points, bands at 13 k-points): 33 s on 16 vCPUs (Intel Xeon).", "r²SCAN+rVV10+SOC single point with density of states (10 atoms, 48 k-points, 384-point k-mesh for the density of states): 4.3 min on 16 vCPUs (Intel Xeon).", "Together these used 1.8 vCPU-hours."]}}